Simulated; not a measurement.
{"formula": "BaSrCa2", "space_group": "Cmcm", "property": "plasma frequency and Fermi velocity", "method": {"name": "r²SCAN", "program": "The DFT code and BoltzTraP2 26.3.1", "known_error": "In our tests on 28 metals, its plasma frequencies missed the measured ones by 13% in the median and were mostly too high, most of all in the magnets Fe and FeSn, at 1.7 and 2.6 times the measured."}, "notes": ["BoltzTraP2 interpolated the bands from 4310 irreducible k-points. The sums over the Fermi surface are at 300 K, without spin–orbit coupling. The plasma frequency is Drude's, unscreened. All electrons are taken to have one mean free path λ, which isn't calculated. Correlations that make electrons heavier are left out."], "caution": "The crystal's structure or ground state is in some doubt; see the notes after the results.", "structure": {"cell": {"a": 8.446, "b": 14.501, "c": 6.794}, "sites": [["Ba", "4c", 0, 0.1622, 0.25], ["Sr", "4c", 0, 0.6624, 0.25], ["Ca", "8g", 0.2454, 0.4184, 0.25]], "relaxed_in": "r²SCAN", "starting_structure": "a calculated one from the Alexandria database"}, "values": {"plasma_frequency_eV": 1.38, "rms_fermi_velocity_1e5_m_per_s": 2.54, "resistivity_times_mean_free_path_1e-16_ohm_m2": 77.6, "lowest_plasma_frequency_eV": 0.98, "highest_plasma_frequency_eV": 1.89, "resistivity_times_mean_free_path_along_best_axis_1e-16_ohm_m2": 42.5, "resistivity_times_mean_free_path_along_worst_axis_1e-16_ohm_m2": 154}, "ground_state": {"method": "r²SCAN", "program": "dft", "energy_above_hull_meV_per_atom": 0, "magnetic_order": "none", "kind_of_order_is_decided_in_this_method": false}, "notes_on_the_results": {"notes": ["The plasma frequency is 1.89 eV along c, 1.08 along a and 0.98 along b, with a root mean square of 1.38. On their own k-mesh, these sums have 0.59 states per eV and atom at the Fermi level.", "The resistivity times λ is 42.5 × 10⁻¹⁶ Ω m² along c, 115 along a and 154 along b, with a harmonic mean of 77.6.", "The remaining notes are on the crystal's structure and ground state.", "The crystal's relaxation moved far from the starting structure.", "No moments are counted, by the atomic spheres and the net moment, but the run that gives the ground state's energy is spin-polarised, which the real crystal may not be. Its spin density's absolute value adds up to 0.60 μB per atom. Other results here may be for a state without spin. A rougher run with a net moment of 1 μB held in the primitive cell lay 42 meV per atom lower, so a state with moments probably lies lower."]}, "run_times": {"this_property": ["r²SCAN single point with band energies, 35 runs (8 atoms): from 10 s (120 k-points, bands at 45 k-points) to 1.9 min (216 k-points, bands at 1,077 k-points, spin-polarised) on 16 vCPUs (AMD EPYC), summing to 23 min.", "BoltzTraP2, band interpolation and Boltzmann transport, 5 runs (8 atoms, 17 bands): from 3 s (45 irreducible k-points) to 18 s (1,480 irreducible k-points) on 4 vCPUs (AMD EPYC), summing to 34 s.", "BoltzTraP2, band interpolation and Boltzmann transport (8 atoms, 17 bands, 4,310 irreducible k-points): 88 s on 32 vCPUs (Intel Xeon).", "Together these used 6.9 vCPU-hours."]}}